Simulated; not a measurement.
{"formula": "Pd3In", "space_group": "I4/mmm", "property": "phonon-limited electrical resistivity", "method": {"name": "Harmonic phonons and their coupling to the electrons by linear response in r²SCAN, without spin–orbit coupling, and then the Boltzmann equation, whose result our own script scales to the converged plasma energy", "program": "dft", "known_error": "In our tests it gave 0.35 to 1.6 times the measured resistivities of 37 compounds, and typically 0.85 times."}, "notes": ["The mesh of phonons stands for a supercell 11 Å wide. The electrons' smearing of 0.4 eV, with which the phonons were calculated, can hide a weak charge-density wave. For the sums over the Fermi surface, the phonons and their coupling were interpolated onto a much denser mesh.", "The resistivity that is given without an axis is the inverse of the conductivity's mean over directions, the mean free path is a mean too, and the plasma energy a root mean square.", "In our tests on 20 superconductors, λ in r²SCAN was typically 1.5 times the value inferred from experiment."], "caution": "Some of these results are doubtful; see the notes after them.", "values": {"resistivity_300K_microohm_cm": 4.4, "resistivity_by_axis_300K_microohm_cm": {"a": 4.9, "c": 3.7}, "resistivity_rise_300K_percent_per_K": 0.35, "resistivity_77K_microohm_cm": 0.8, "resistivity_of_8nm_wire_along_best_of_three_axes_300K_microohm_cm": 17, "current_weighted_mean_free_path_300K_nm": 26, "drude_lifetime_300K_fs": 32, "electronic_thermal_conductivity_by_wiedemann_franz_300K_W_per_m_K": 170, "plasma_energy_eV": 5.9, "plasma_energy_by_axis_eV": {"a": 5.6, "c": 6.5}, "root_mean_square_fermi_speed_1e6_m_per_s": 0.79, "states_of_both_spins_at_fermi_level_per_eV_per_atom": 0.34, "electron_phonon_coupling_lambda": 0.13, "transport_electron_phonon_coupling": 0.14, "phonon_energy_below_which_half_of_the_transport_coupling_lies_meV": 14, "phonon_energy_below_which_half_of_the_resistivity_at_77K_lies_meV": 13}, "structure": {"cell": {"a": 4.122, "c": 7.527}, "sites": [["Pd", "2a", 0, 0, 0], ["Pd", "4d", 0, 0.5, 0.25], ["In", "2b", 0, 0, 0.5]], "relaxed_in": "r²SCAN", "starting_structure": "a calculated one from the Materials Project"}, "ground_state": {"method": "r²SCAN", "program": "dft", "energy_above_hull_meV_per_atom": 6, "magnetic_order": "none"}, "notes_on_the_results": {"notes": ["In μΩ cm, the resistivity is 1207 times the transport coupling, λ_tr, over the square of the plasma energy in eV, times 0.97 for how fully 300 K excites the phonons, and times 0.97 for the rest: the current favours the states that scatter least, and the bands change within kT of the Fermi level. The rise with temperature and the value at 77 K are by Ziman's formula, which at 77 K lay 10 to 80% above the full Boltzmann equation in our tests.", "The wire is a square one along c, the best of three directions at right angles, whose walls scatter every electron diffusely. Wires in other directions may differ: in our two tests on cubic metals, they gave up to 7% more in NiAl, and about twice as much in ReO₃.", "The mean free path isn't scaled to the converged plasma energy, and its convergence with the mesh for the Fermi surface wasn't checked. With an eighth of the points on the mesh for the Fermi surface, the resistivity comes out within 1%, and the wire's differs by 1%. The full mesh's density of states is within 3% of the converged one. The phonons' own mesh wasn't refined. At q = (0.5, 0, 0.5) in the reciprocal axes of the cell that is given, where a distortion would double the primitive cell, the phonons are merely interpolated, so an instability there could be missed.", "The remaining notes are on the crystal's structure and ground state.", "The crystal lies 6 meV per atom above another structure of this formula, one from the Materials Project in space group I4/mmm too but with its atoms arranged differently."]}, "run_times": {"this_property": ["r²SCAN single point (4 atoms, 128 k-points): 7 s on 4 vCPUs (Intel Xeon).", "r²SCAN relaxation (4 atoms, 600 k-points, 6 steps): 12 s on 4 vCPUs (Intel Xeon).", "r²SCAN relaxation (4 atoms, 3,456 k-points, 6 steps): 13 s on 16 vCPUs (Intel Xeon).", "r²SCAN DFPT electron–phonon coupling with its ground state, Boltzmann resistivity and Eliashberg equations (4 atoms, 432 k-points, 16-point q-mesh, 8,192-point fine k- and q-mesh): 2.6 h on 16 vCPUs (Intel Xeon).", "Together these used 42 vCPU-hours."]}}